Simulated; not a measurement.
{"formula": "NiBO3", "space_group": "R-3c", "property": "lattice thermal conductivity", "of": {"temperature_K": 300}, "method": {"name": "harmonic phonons by finite displacements in r²SCAN+U", "program": "Our DFT code for the forces and phonopy 4.13 for the interpolation, with our own scripts for the force constants and sums", "known_error": "In our tests of r²SCAN, 11 of 136 crystals with a measured structure had an imaginary mode, and in 7 crystals whose lowest mode was at 20i to 73i cm⁻¹, VASP's lay within 9 cm⁻¹ of it."}, "notes": ["The electrons are smeared by 0.15 eV, which weakens any anomaly that comes from the Fermi surface.", "r²SCAN can invent an imaginary mode in a magnetic metal: in our test it gave a stable ferromagnet (hcp Co) a large one, in two programs.", "The k-points can move a metal's low modes far: in our tests a denser mesh raised one by half in one metal, and made a large imaginary one real in another.", "The spectrum is that of this magnetic state, and weak moments that the real metal lacks could hide an instability.", "The remaining notes are on the crystal's structure and ground state.", "r²SCAN+U can choose the wrong magnetic order, or give one to a crystal that really has none."], "caution": "Some of these results are doubtful; see the notes after them.", "structure": {"cell": {"a": 4.531, "c": 14.175}, "sites": [["Ni", "6b", 0, 0, 0], ["B", "6a", 0, 0, 0.25], ["O", "18e", 0.3028, 0, 0.25]], "relaxed_in": "r²SCAN+U (U = 2.4 eV on Ni)", "starting_structure": "a calculated one from the Open Quantum Materials Database"}, "values": {"conductivity_W_per_m_K": null}, "ground_state": {"method": "r²SCAN+U", "program": "our DFT code", "energy_above_hull_meV_per_atom": 80, "magnetic_order": "ferromagnetic"}, "notes_on_the_results": {"notes": ["No conductivity was calculated, since the Boltzmann equation needs every phonon to be real.", "The imaginary modes weren't calculated again with more k-points, although too few can make one where the bands are steep.", "There are imaginary modes at 1 of the 4 wavevectors that were calculated. The lowest calculated mode is 270i cm⁻¹ at Γ. It has 75% of its kinetic energy on O and 25% on B. B moves furthest. So the crystal, as calculated, would distort at 0 K.", "The remaining notes are on the crystal's structure and ground state.", "The crystal comes out as a metal with its U, which suits insulators: a U favours moments, and an order of charges or orbitals that would open a gap can be missed."]}, "run_times": {"this_property": ["Our DFT code, r²SCAN+U single point (10 atoms, 800 k-points, spin-polarised): 19 s on 4 vCPUs (AMD EPYC).", "Our DFT code, r²SCAN+U single point, 29 runs (spin-polarised): from 24 s (10 atoms, 800 k-points) to 67 s (20 atoms, 400 k-points) on 16 vCPUs, summing to 24 min.", "phonopy, phonon spectrum and thermal properties from given force constants (10 atoms): 2 s on 4 vCPUs (Intel Xeon).", "phonopy, phonon density of states from given force constants (10 atoms): 1 s on 4 vCPUs (Intel Xeon).", "Together these used 6.4 vCPU-hours."]}}